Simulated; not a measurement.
{"formula": "LaNi2Zn10", "space_group": "Fmmm", "property": "orbital make-up of the electronic states", "method": {"name": "r²SCAN, with Löwdin's projections of the states", "program": "our DFT code", "known_error": "In our tests on 61 crystals, our DFT code and VASP agreed within 0.05 eV on a centre and 1 point on a share nine times in ten, but another choice of orbitals often changes a share by 10 to 60% of itself, and typically moves a centre by 0.1 eV, or by 0.3 for an early metal's d and 0.7 for a metal's p."}, "notes": ["Our DFT code projects the states on free atoms' orbitals, made orthogonal by Löwdin's method, and our own script averages over energy, so counts and shares are approximate.", "A shell's centre is the mean energy of the middle 80% of its filled states, over all its element's atoms, and its marks are the means around their 10% and 90% points. Its count includes its share of the bonds, so a formally empty shell has one too.", "In our tests against measurement (in arXiv:1505.05245 and arXiv:2007.11150), r²SCAN put the d states of Zn and Cd 1.6 to 3.2 eV too high.", "Energies are from the Fermi level, and states are counted down to −12 eV, or −17 for La 5d and Zn 3d. A shell may have gaps between its marks, so its centre is a mean and needn't be a level. Weight in a distant band can pull a mark far out, and the centre too.", "Densities of states are of both spins, and are converged to about 5%, except beside narrow peaks and in dips. Those at the Fermi level are averaged over about 0.1 eV, so beside a steep edge they take in its tail.", "The d shell of La is wide enough to take in part of the neighbours' states, so its weight in the filled states and at the Fermi level can be too high.", "The f shell of La is empty in the free atom, so its count is mixed in from other states, and its weight in the filled states and at the Fermi level depends much on the projection."], "caution": "Some of these results are doubtful; see the notes after them.", "values": {"filled_shells": {"La 5d": {"electrons_per_atom": 3.3, "centre_eV": -2.25, "lower_mark_eV": -6.7, "upper_mark_eV": -0.3}, "La 4f": {"electrons_per_atom": 0.2, "centre_eV": -1.89, "lower_mark_eV": -6.1, "upper_mark_eV": -0.2}, "Ni 3d": {"electrons_per_atom": 9.0, "centre_eV": -1.72, "lower_mark_eV": -3.1, "upper_mark_eV": -0.7}, "Zn 3d": {"electrons_per_atom": 10.0, "centre_eV": -7.52, "lower_mark_eV": -8.1, "upper_mark_eV": -7.0}}, "states_at_the_fermi_level_per_eV_per_atom": 0.41, "mean_states_per_eV_per_atom_in_ranges_from_the_fermi_level": {"−1.5 to 0 eV": 0.7, "−0.3 to 0 eV": 0.46, "0 to 0.3 eV": 0.39, "0 to 1.5 eV": 0.3}, "shares_at_the_fermi_level_percent": {"Ni 3d": 24, "La 5d": 22, "Zn 3d": 2, "La 4f": 2, "the rest": 51}, "states_at_the_fermi_level_per_eV_per_atom_of_its_element": {"La 5d": 1.14, "La 4f": 0.084, "Ni 3d": 0.64, "Zn 3d": 0.009}}, "structure": {"cell": {"a": 4.97, "b": 12.435, "c": 12.675}, "sites": [["La", "4a", 0, 0, 0], ["Ni", "8d", 0.25, 0, 0.25], ["Zn", "8e", 0.25, 0.25, 0], ["Zn", "16m", 0, 0.1093, 0.381], ["Zn", "16m", 0, 0.1684, 0.1823]], "relaxed_in": "r²SCAN", "starting_structure": "a calculated one from the Alexandria database"}, "ground_state": {"method": "r²SCAN", "program": "our DFT code", "energy_above_hull_meV_per_atom": 69, "magnetic_order": "none"}, "notes_on_the_results": {"notes": ["Within 1.5 eV of the Fermi level the density of states, per eV and atom and averaged over about 0.1 eV, is highest (1.20) at −1.45 eV. It stays above half of that from −2.18 to −1.07 eV, which reaches beyond those 1.5 eV. Within 1.5 eV of the Fermi level it is lowest (0.25) at +1.45 eV.", "The rest of the states lies in shells that aren't named, such as most elements' outer s, or in no orbital, as between the atoms. At the Fermi level it is so large that the named shells are a poor description. Most metals' empty p shells aren't projected on, so their neighbours' counts and shares take in part of that weight."]}, "run_times": {"this_property": ["Our DFT code, r²SCAN single point with density of states (13 atoms, 8×8×8 k-mesh, 15×15×15 k-mesh for the density of states): 94 s on 16 vCPUs (Intel Xeon)."]}}